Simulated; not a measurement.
{"formula": "Sr2IrPd3Ga4", "space_group": "P-4m2", "property": "electric field gradients and quadrupole couplings", "method": {"name": "r²SCAN", "program": "our DFT code", "known_error": "These runs use's own PAW data, which differ from the ground state's."}, "notes": ["The gradients are for atoms at rest. Vzz is the tensor's principal value of largest size. A coupling is the size of eQVzz/h, for the isotope's tabulated quadrupole moment Q (Stone, IAEA, INDC(NDS)-0833, 2021). A site's number counts its element's sites in the structure's order.", "Spin–orbit coupling is left out, which can move the gradients at and beside Ir. In our tests it moved some heavy elements' by next to nothing, and Bi's in Bi₂Se₃ by over half."], "structure": {"cell": {"a": 4.349, "c": 10.361}, "sites": [["Sr", "2g", 0, 0.5, 0.2446], ["Ir", "1a", 0, 0, 0], ["Pd", "1b", 0.5, 0.5, 0], ["Pd", "2g", 0, 0.5, 0.6302], ["Ga", "1c", 0.5, 0.5, 0.5], ["Ga", "1d", 0, 0, 0.5], ["Ga", "2g", 0, 0.5, 0.8788]], "relaxed_in": "r²SCAN", "starting_structure": "a calculated one from the Alexandria database"}, "values": {"sites": {"Sr": {"Vzz_1e21_V_per_m2": -1.19, "asymmetry": 0.19, "isotope": "87Sr", "quadrupole_coupling_size_MHz": 8.79, "highest_NQR_line_MHz": 1.46}, "Ir": {"Vzz_1e21_V_per_m2": 12.0, "asymmetry": 0.0, "Vzz_axis": "along c", "isotope": "191Ir", "quadrupole_coupling_size_MHz": 237, "highest_NQR_line_MHz": 118}, "Pd1": {"Vzz_1e21_V_per_m2": 9.64, "asymmetry": 0.0, "isotope": "105Pd", "quadrupole_coupling_size_MHz": 154, "highest_NQR_line_MHz": 46.1}, "Pd2": {"Vzz_1e21_V_per_m2": -3.23, "asymmetry": 0.06, "isotope": "105Pd", "quadrupole_coupling_size_MHz": 51.6, "highest_NQR_line_MHz": 15.5}, "Ga1": {"Vzz_1e21_V_per_m2": -1.49, "asymmetry": 0.0, "isotope": "69Ga", "quadrupole_coupling_size_MHz": 6.17, "highest_NQR_line_MHz": 3.09}, "Ga2": {"Vzz_1e21_V_per_m2": -2.24, "asymmetry": 0.0, "isotope": "69Ga", "quadrupole_coupling_size_MHz": 9.25, "highest_NQR_line_MHz": 4.62}, "Ga3": {"Vzz_1e21_V_per_m2": 4.83, "asymmetry": 0.05, "isotope": "69Ga", "quadrupole_coupling_size_MHz": 20.0, "highest_NQR_line_MHz": 10.0}}}, "ground_state": {"method": "r²SCAN", "program": "our DFT code", "energy_above_hull_meV_per_atom": 20, "magnetic_order": "none"}, "notes_on_the_results": {"notes": ["By Löwdin's projections in our DFT code, Ir's d orbitals hold 8.15 electrons, and dxy + dx²−y² − (dxz + dyz)/2 − dz² is −0.18, with z along the axis of Vzz. These counts move charge from anions to cations, so they compare only between sites with like neighbours, and to about 0.03 electron. A positive imbalance makes Vzz more positive, but uneven p orbitals, which aren't counted, often outweigh it.", "The gradient at Pd1 and Pd2 is what is left of large parts that cancel. In our repeats of gradients over 0.3 × 10²¹ V/m² that passed our other checks, our DFT code's and VASP's sizes differed by over a quarter at 3 of 36 sites of Pd.", "The gradient at Ir is less sure than the known error says.", "At Sr, Pd1, Pd2, Ga1, Ga2 and Ga3, a coarser mesh of k-points may change the gradient by up to a quarter, or by 0.04 × 10²¹ V/m² where it is small."]}, "run_times": {"this_property": ["Our DFT code, r²SCAN single point with electric field gradients (10 atoms, 2,000 k-points): 90 s on 4 vCPUs (Intel Xeon).", "Our DFT code, r²SCAN single point with electric field gradients on a coarser k-mesh as a check (10 atoms, 968 k-points): 42 s on 4 vCPUs (Intel Xeon).", "Our DFT code, r²SCAN single point (10 atoms, 432 k-points): 47 s on 4 vCPUs (AMD EPYC).", "Together these used 12 vCPU-minutes."]}}